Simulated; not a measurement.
{"formula": "BaZrN2", "space_group": "P4/nmm", "property": "doping limits", "method": {"name": "r²SCAN supercells of the charged native defects, at one k-point, corrected for their size, and set against HSE06's band edges", "program": "VASP 6.6.1, with our DFT code for the band edges and the permittivity, and pydefect 0.10.1 for the correction", "known_error": "Where two crystals' limits differed by 0.75 eV or more, the one with the lower value had reached the higher measured carrier density in 26 of 26 p-type pairs, mostly against three oxides, and 36 of 47 n-type ones, and in wide gaps the limits can be too hopeful by 0.7 eV or more."}, "notes": ["The limits are from vacancies of Ba, Zr and N; interstitial Ba, Zr and N; the antisites N on Ba, N on Zr, Ba on N, Zr on N, Zr on Ba and Ba on Zr. Net charges are in brackets, with any spin. With its electrons paired, each is taken at its usual charges, or, if it has none, at growing charges of both signs, up to one that is too great for it, and beyond 4 only as far as its ions' full charges lead. Unpaired electrons are tried where one of those states has a level for them. A listed state needn't be the defect's stable one anywhere in the gap, and at a high charge may include carriers that the host traps beside it. The supercell has 64 atoms, and its images lie 11.8 Å apart. There, at one mean-value k-point, away from Γ, VASP relaxed 120 defect structures with PBEsol, and then, with r²SCAN, each defect's best at each charge that it held. A relaxation stops, often at its first step in the second functional, once it is predicted to gain under 4 meV more in the first or 8 meV in the second, and that gain is counted. One that runs out of steps may have up to 50 meV left. The size correction (after Kumagai and Oba) uses a static permittivity of 22 to 34 by axis.", "A limit is the Fermi level at which the first of these native defects costs nothing, and says nothing of whether a dopant dissolves or is shallow.", "The remaining notes are on the crystal's structure and ground state.", "The gap in r²SCAN is typically 20 to 30% too narrow, by our tests."], "caution": "The crystal's structure or ground state is in some doubt; see the notes after the results.", "structure": {"origin_choice": 2, "cell": {"a": 4.17, "c": 8.404}, "sites": [["Ba", "2c", 0.25, 0.25, 0.3481], ["Zr", "2c", 0.25, 0.25, 0.9124], ["N", "2a", 0.75, 0.25, 0], ["N", "2c", 0.25, 0.25, 0.6755]], "relaxed_in": "r²SCAN", "starting_structure": "a calculated one from the Materials Project"}, "values": {"host_band_gap_eV": 2.07, "p_type_limit_above_valence_band_eV": 0.42, "n_type_limit_below_conduction_band_eV": -1.04, "growth_for_these_limits": "the best for each doping"}, "ground_state": {"method": "r²SCAN", "program": "our DFT code", "energy_above_hull_meV_per_atom": 0, "magnetic_order": "none"}, "notes_on_the_results": {"notes": ["Aligned by the mean electrostatic potential, HSE06's valence-band top lies 0.48 eV below r²SCAN's, and its conduction-band bottom 0.15 eV above r²SCAN's, whose gap is 1.43 eV with the supercell's settings. The chemical potentials are bounded by the crystal's competing phases, calculated in our DFT code with r²SCAN at 0 K, and by N₂ at 1000 K and 1 bar, with free energies from CODATA and the NIST-JANAF tables. Any lower form of its own formula is ignored.", "p-type limit: 0.42 eV, counted from the valence-band top into the gap. With the Fermi level there, interstitial Zr (4+) costs nothing. This is in the growth that favours p-type doping most, with chemical potentials, counted from the elements at 0 K, of −0.39 eV for Ba, −3.69 eV for Zr and −1.03 eV for N, in equilibrium with N₂ gas at 1000 K and 1 bar and solid Ba₁₂N₇ from our own calculations. The limit depends on how stable solid Ba₁₂N₇ really is, for which only a predicted structure was used.", "In that growth, with the Fermi level at the valence-band top, the formation energies, in the order in which the donors would pin it, are −1.67 eV for interstitial Zr (4+), −0.81 eV for the N vacancy (2+, spin 1/2), −0.52 eV for the N vacancy (3+), −0.25 eV for Zr on N (5+), −0.14 eV for Zr on N (6+, spin 1/2), 0.14 eV for Zr on Ba (2+), 0.34 eV for Ba on N (4+, spin 1/2), 0.68 eV for Ba on N (5+), 0.56 eV for interstitial Ba (2+), 0.37 eV for the N vacancy (+), 1.16 eV for Ba on N (3+), 1.25 eV for interstitial N (3+), 1.25 eV for interstitial N (2+, spin 1/2), 5.85 eV for Zr on N (7+), 4.04 eV for Zr on N (4+, spin 1/2), 4.63 eV for N on Ba (4+, spin 1/2), 1.41 eV for interstitial N (+, spin 1), 4.62 eV for N on Ba (3+), 5.61 eV for Zr on N (3+), 4.76 eV for N on Ba (2+, spin 1/2), 4.94 eV for N on Ba (+) and 9.04 eV for Zr on N (+). Where a defect costs more at a greater charge, by these energies it never takes that charge with the Fermi level in the gap. For a lower form of Zr on N (7+) there is only a rough estimate from PBEsol, by which it would pin the Fermi level later. Interstitial Zr (4+) has 4 N at 2.10 Å.", "n-type limit: −1.04 eV, counted from the conduction-band bottom into the gap, and so inside the band. Only with the Fermi level there would the Zr vacancy (4−) cost nothing. This is in the growth that favours n-type doping most, with chemical potentials, counted from the elements at 0 K, of 0.00 eV for Ba, −1.67 eV for Zr and −2.23 eV for N, in equilibrium with elemental Ba and solid ZrN from our own calculations. The limit depends on how stable solid ZrN really is, for which only a predicted structure was used.", "In that growth, with the Fermi level at the conduction-band bottom, the formation energies, in the order in which the acceptors would pin it, are 4.17 eV for the Zr vacancy (4−), 2.21 eV for the Ba vacancy (2−), 3.73 eV for interstitial N (3−), 2.78 eV for Ba on Zr (2−), 7.40 eV for N on Zr (5−), 4.58 eV for the Zr vacancy (3−, spin 1/2), 6.77 eV for N on Zr (4−, spin 1/2), 5.52 eV for N on Ba (3−), 3.78 eV for interstitial N (2−, spin 1/2), 6.23 eV for N on Zr (3−, spin 1), 5.20 eV for N on Ba (2−, spin 1/2), 2.97 eV for interstitial N (−), 6.60 eV for N on Zr (2−, spin 1/2), 3.45 eV for Ba on Zr (−, spin 1/2), 11.28 eV for Zr on N (3−), 4.18 eV for the Ba vacancy (−, spin 1/2), 8.64 eV for Zr on N (2−, spin 1/2), 5.81 eV for N on Ba (−), 7.04 eV for Ba on N (−), 7.18 eV for N on Zr (−) and 8.50 eV for Zr on N (−). Where a defect costs more at a greater charge, by these energies it never takes that charge with the Fermi level in the gap. Around the Zr vacancy (4−), its 5 nearest N (at first 1.99 to 2.21 Å away) move by 0.3 to 0.6 Å outwards.", "N on Zr (+) is left out, since it doesn't hold that charge here, and takes electrons from the valence band or from distant atoms. Ba on N (+), Zr on N (2+), the N vacancy (3−), the N vacancy (−), the N vacancy (2−), N on Ba (5−), N on Ba (4−), N on Zr (7−), N on Zr (6−), Ba on N (3−) and Ba on N (2−) are left out, since each doesn't hold that charge here, and gives electrons to the conduction band or to distant atoms. Whether a defect holds a charge was tested only in PBEsol or r²SCAN, so a state that is left out might be held with the Fermi level between r²SCAN's band edge and HSE06's. Both limits lie beyond r²SCAN's own band edges, so such a state could pin the Fermi level sooner. A hole or an electron in a wide orbital that is made of a band's own states is taken to move with that band's edge from r²SCAN to HSE06. The formation energies above include that change, which is 0.48 eV for the Ba vacancy (−, spin 1/2) and 0.61 eV for Zr on N (3−). Far inside a band, a charge state that wasn't calculated can form first. So may one that the defect doesn't hold at the band's edge. Such a limit can therefore be too hopeful, by up to about 1 eV.", "The remaining notes are on the crystal's structure and ground state.", "Learned potentials relaxed some other structures of this formula and put them higher, and DFT didn't calculate them, so one may still be lower."]}, "run_times": {"this_property": ["Our DFT code, r²SCAN single point (8 atoms, 64 k-points): 3 s on 4 vCPUs (Intel Xeon 6975P-C).", "Our DFT code, HSE06 single point with band energies (8 atoms, 128 k-points, bands at 1 k-point): 24 s on 16 vCPUs (AMD EPYC).", "Our DFT code, r²SCAN single point with band energies (8 atoms, 128 k-points, bands at 4 k-points): 4 s on 4 vCPUs (Intel Xeon 6975P-C).", "Our DFT code, r²SCAN DFPT Γ-point phonons, permittivity and Born charges with their ground state (8 atoms, 144 k-points, further k-points of its own for the field's response): 68 s on 4 vCPUs (Intel Xeon 6975P-C).", "pydefect, finite-size charge corrections, 168 runs: 2 to 4 s each on 4 vCPUs, summing to 7.1 min.", "Its runs, timed or not, include those on the perfect crystal, and any on an element, but not those behind its hull of competing phases."]}}